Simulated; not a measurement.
{"formula": "La4O2Se3", "space_group": "C2/m", "property": "band gap", "method": {"name": "HSE06, without phonons or spin–orbit coupling", "program": "dft", "known_error": "In our tests HSE06 closed several narrow gaps, of up to 0.3 eV, and an optical one of 0.75 eV. A zero can also be false where the real crystal has a lower symmetry."}, "notes": ["The calculation keeps the crystal's symmetry, so it could miss a gap that needs orbitals or charges to order, or atoms to pair."], "values": {"band_gap_eV": 0.0}, "structure": {"cell": {"a": 13.44, "b": 4.111, "c": 9.272, "beta": 122.49}, "sites": [["La", "4i", 0.107, 0, 0.3967], ["La", "4i", 0.3152, 0, 0.8914], ["O", "4i", 0.3101, 0, 0.6294], ["Se", "2a", 0, 0, 0], ["Se", "4i", 0.3855, 0, 0.2806]], "relaxed_in": "r²SCAN", "starting_structure": "a calculated one from the Alexandria database"}, "ground_state": {"method": "r²SCAN", "program": "dft", "energy_above_hull_meV_per_atom": 85, "band_gap_eV": 0.0, "magnetic_order": "none"}, "run_times": {"this_property": ["HSE06 single point with band energies (9 atoms, 81 k-points, bands at 11 k-points): 38 s on 16 vCPUs (Intel Xeon)."]}}